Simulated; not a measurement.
{"step": "CH2OH* → CHOH* + H*", "face": "Ni(111)", "about": "Part of a network of reactions for the thermal atomic layer deposition of Ni on itself. The slab was cut from the crystal at rev-vdW-DF2's lattice (a = 3.497 Å), and is 6.1 Å thick, with its lowest 50% of atoms held. It's a magnet in rev-vdW-DF2, with up to 0.7 μB on an atom, and the learned potentials that proposed its structures take no spin. In rev-vdW-DF2's tests of this slab with Cl, CO and an adatom, a finer k-mesh than the energies' moved an energy of adsorption by up to 0.01 eV (0.8%), a wider cell (where the site was the same) by 0.007 eV (0.4%), and more held layers by 0.01 eV (0.6%), where the percentages are of those energies' mean size. r²SCAN+rVV10 makes the clean slab a stronger magnet than rev-vdW-DF2 does (0.81 μB an atom against 0.65), and can stand apart on it: counted from CH₄ and H₂, it puts a C atom 0.48 eV higher, against at most 0.13 on the pure metals without spin.", "method": "Plane-wave PAW DFT in our DFT code. rev-vdW-DF2 made the structures and vibrations, from starts that learned potentials proposed, and r²SCAN+rVV10, optB88-vdW and RPBE are single points on those structures. optB88-vdW is close kin to rev-vdW-DF2, so their agreement shows little, and RPBE has no dispersion, so it binds large fragments too weakly. A star marks what is adsorbed. Each fragment is alone in its cell on a clean face, where a film that grows is crowded and rough. Energies are electronic, with no zero-point energy unless they say so. The slab is Ni64, with its lowest 32 atoms held, in a cell of 0.85 nm² by 22.5 Å, with a dipole correction. Its k-mesh is 2×2 shifted for structures and 3×3 shifted for energies, which are extrapolated from a Gaussian smearing of 0.2 eV. Each energy had a search for lower electronic states. rev-vdW-DF2's also tested for a magnet, and the other methods have spin only where it found one. Wavenumbers are with the slab held still, so by the reduced mass the stretch of a bond to one of its atoms is too low, by up to about half where that atom is much the lighter. Reactants and products are each at their lowest found, and apart, from runs that aren't among those timed here. Atoms count as bonded within 1.22 times the sum of their covalent radii plus 0.1 Å, and hollows of different stacking aren't told apart.", "search": "The learned potential PET-MAD began 18 scans and 40 guesses with the bonds half made, and refined the lowest, which it also tried at 24 other places. Another learned potential climbed from 32 copies of the lowest tops. DFT tried 3 of the lowest paths, and a lower one may exist. Moves between sites and conformers are taken to be faster than the step. One calculator jumped between all these structures, which is the likely cause of any warning on its trajectory's energy.", "known_errors": ["Against 15 barriers of small molecules on Ru, Rh, Ir and NiAl, derived from measurements (three are those of functionals that match molecular beams, one of them RPBE), the mean absolute error was 0.41 eV (46% of the mean size) in rev-vdW-DF2, 0.50 (55%) in r²SCAN+rVV10, 0.35 (39%) in optB88-vdW and 0.16 (18%) in RPBE. On average rev-vdW-DF2 put the 7 from the gas 0.56 eV (77%) too low, the 5 splittings on the surface 0.29 eV (31%) too low and the 3 recombinations 0.28 eV (22%) too high. In rev-vdW-DF2, 29 differences between them of over 0.2 eV (0.87 on average) were 58% off, and 86% had the right sign. So rev-vdW-DF2 missed our pass mark (0.2 eV and 25%, with differences under 50% off and 85% right in sign). RPBE met it. Trends between faces are barely tested. No measured case had a halogen, a precursor or a large ligand, or was on Mo or a silicide.", "A random 162 steps were searched again on PET-MAD alone, about three times as hard and from another seed. In rev-vdW-DF2 its top was over 0.1 eV lower (about 14% of a typical barrier) in 24, and that much higher in 11. Only 10 of the lower ones were converged saddles that lead to the products, and those were at most 0.5 eV lower.", "As a test of the program alone, VASP made r²SCAN+rVV10 single points on the same structures for 1099 steps of smaller fragments without spin. Its barriers differed from our DFT code's by a mean 0.004 eV (0.6% of their mean size), and by at most 0.03."], "outcome": "The top is a saddle that was converged on DFT's forces, with a negative curvature along its mode. DFT relaxations from its two sides gave the structures before and after it. Those could stop at 0.05 eV/Å, so either may be a shelf and no true minimum.", "top_above_the_reactants_eV": {"rev-vdW-DF2": 0.43, "r²SCAN+rVV10": 0.63, "optB88-vdW": 0.48, "RPBE": 0.37, "range": "0.26 eV, 54% of their mean size (0.20 eV without RPBE)"}, "reaction_energy_eV": {"rev-vdW-DF2": -0.32, "r²SCAN+rVV10": -0.16, "optB88-vdW": -0.23, "RPBE": -0.29, "range": "0.16 eV, 64% of their mean size (0.16 eV without RPBE)", "signs": "agree"}, "rates": {"about": "By transition-state theory, at kT/h over the highest in free energy of the top and the two sides, with no tunnelling, diffusion or count of equivalent paths. Where two fragments meet, a constant is per site, and is to be multiplied by both coverages. The adsorbate's atoms vibrate harmonically on a rigid slab, with imaginary modes and those under 50 cm⁻¹ raised to that, which understates the entropy of what is loosely bound.", "°C": [200, 300, 400], "forward": {"rev-vdW-DF2_zero_point_change_to_the_top_eV": -0.12, "rev-vdW-DF2_prefactor_over_the_top_at_300_°C_per_s": "2.1e+13", "log10_rate_constant_per_s": {"rev-vdW-DF2": [9.9, 10.6, 11.0], "r²SCAN+rVV10": [7.8, 8.8, 9.5], "optB88-vdW": [9.5, 10.2, 10.7], "RPBE": [10.6, 11.1, 11.5], "range": [2.8, 2.3, 2.0], "range_without_RPBE": [2.1, 1.8, 1.5]}}, "backward": {"rev-vdW-DF2_zero_point_change_to_the_top_eV": 0.01, "rev-vdW-DF2_prefactor_over_the_top_at_300_°C_per_s": "2.1e+13", "log10_rate_constant_per_s": {"rev-vdW-DF2": [5.1, 6.6, 7.6], "r²SCAN+rVV10": [4.7, 6.3, 7.4], "optB88-vdW": [5.6, 7.0, 8.0], "RPBE": [6.0, 7.4, 8.3], "range": [1.3, 1.1, 0.9], "range_without_RPBE": [0.9, 0.7, 0.6]}}}, "in_rev-vdW-DF2": {"apart": {"CH2OH*": "C to 2 Ni; O to 1 Ni", "CHOH*": "C to 3 Ni; H to 1 Ni", "H*": "H to 3 Ni"}, "along_the_path": {"before": {"eV_against_the_top_on_the_structures_mesh": -0.41, "parting_C1–H3_Å": 1.1, "bonded": "C to 2 Ni; O to 1 Ni"}, "top": {"eV_against_the_top_on_the_structures_mesh": 0.0, "parting_C1–H3_Å": 1.55, "bonded": "C to 2 Ni; H to 1 Ni"}, "after": {"eV_against_the_top_on_the_structures_mesh": -0.69, "parting_C1–H3_Å": 2.72, "bonded": "C to 2 Ni; H to 3 Ni"}}, "at_the_top": {"bonds_to_the_slab_Å": {"C1–Ni(s)": [1.95, 2.0], "H3–Ni(s)": [1.52]}, "own_bonds_Å": {"C1–H2": 1.1, "C1–O4": 1.37, "O4–H5": 0.99}, "bader_charge_e": -0.18, "bader_charges_e": {"C1": 0.31, "H2": 0.06, "H3": -0.04, "O4": -1.03, "H5": 0.54}, "work_function_eV": {"clean": 5.33, "with_it": 5.2}, "d_band_centre_of_the_bonded_atoms_when_clean_eV": -1.46, "moment_of_the_cell_μB": {"clean": 41.45, "with_it": 40.46}, "largest_move_of_a_slab_atom_Å": 0.15, "wavenumbers_cm-1": "806i 64 100 230 256 418 505 552 958 1079 1171 1360 1802 2920 3392", "structure_Å": "C1 0.00 0.00 1.69; H2 0.72 0.66 2.20; H3 1.05 -1.12 1.52; O4 -0.89 -0.40 2.65; H5 -1.56 -1.00 2.24; Ni(s) 0.44 -1.08 0.12; Ni(s) -0.77 1.01 0.14"}}, "run_times": ["a search for a fragment's poses with the learned potential PET-MAD (69 atoms): 160 s on 16 vCPUs (Intel Xeon).", "a search for a step's saddles with the learned potential PET-MAD (69 atoms): 2,648 s on 16 vCPUs (Intel Xeon).", "rev-vdW-DF2 search for a saddle and its ends in our DFT code, with the learned potential PET-MAD choosing the steps (69 atoms): 900 s on 16 vCPUs (AMD EPYC).", "rev-vdW-DF2 relaxation of a slab in our DFT code (64 atoms): 78 s on 16 vCPUs (AMD EPYC).", "rev-vdW-DF2 single point on a slab in our DFT code, with a search for lower electronic states, 3 runs (64 to 69 atoms): 145 to 196 s each on 16 vCPUs (AMD EPYC, Intel Xeon).", "r²SCAN+rVV10 single point on a slab in our DFT code, with a search for lower electronic states, 2 runs (64 to 69 atoms): 550 to 759 s each on 16 vCPUs (Intel Xeon).", "optB88-vdW single point on a slab in our DFT code, with a search for lower electronic states, 2 runs (64 to 69 atoms): 123 to 158 s each on 16 vCPUs (AMD EPYC).", "RPBE single point on a slab in our DFT code, with a search for lower electronic states, 2 runs (64 to 69 atoms): 259 to 316 s each on 16 vCPUs (Intel Xeon).", "searches for saddles and their ends with a learned potential, and not DFT (69 atoms): 21 s on one shared H100.", "rev-vdW-DF2 force constants of an adsorbate by finite differences in our DFT code (69 atoms): 1,856 s on 16 vCPUs (Intel Xeon)."]}